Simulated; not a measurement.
{"formula": "Mn6RuRh", "space_group": "P4/mmm", "property": "optical response and colour of a metal", "method": {"name": "r²SCAN", "program": "dft", "known_error": "In our tests on 21 metals, its reflectance near 633 nm missed the measured one by 4 percentage points in the median, but by 19 to 28 in copper, TiN and AuAl₂, and in an earlier test by 38 in VN."}, "notes": ["The spectrum is that of independent particles, without local fields or spin–orbit coupling. The free electrons' damping isn't calculated, but taken as 0.1 eV. The transitions between bands are smeared by 0.1 eV, and their lifetimes, which would smooth peaks and dips, are left out.", "A reflectance is a flat surface's at normal incidence, and the colour is that of its mirror reflection in daylight. They and ε are means over polarisations. The film is free-standing and has that mean ε, and the sunlight is AM1.5G. The sphere is far smaller than the wavelength, and a value for a range is a mean over photon energy.", "These are the figures of the magnetic order that is given, and can change much with that order. The plasma energy and colour can be far off if the moments are false.", "The lowest plasmon is taken as the first energy at which ε₁ rises through zero with an ε₂ under 2, or under 5 if that zero is sharp. The strongest peak of energy loss can lie far higher. Over 8 eV ε₁ often grazes zero, so the plasmon can be many eV wide, and another zero could have counted. Its energy hasn't been tested against measurement.", "The remaining notes are on the crystal's structure and ground state.", "r²SCAN can give a metal moments that are too large, or that the real one lacks, and can choose the wrong order.", "r²SCAN's large moments on Mn made several metals' volumes over 5% too large in our tests."], "values": {"unscreened_plasma_energy_of_free_electrons_eV": 3.91, "least_unscreened_plasma_energy_over_polarisations_eV": 3.16, "polarisation_of_plasmon_and_onset": "along c", "lowest_plasmon_eV": 11.6, "interband_onset_eV": null, "reflectance_percent": {"450 nm": 56, "550 nm": 57, "633 nm": 56, "650 nm": 56}, "permittivity_at_633_nm": {"ε1": 3.4, "ε2": 27}, "interband_ε2": {"0.5 eV": 32, "0.75 eV": 25, "1 eV": 30, "1.25 eV": 39, "1.5 eV": 35, "2 eV": 27, "3 eV": 18, "5 eV": 9.2}, "colour_CIELAB": {"L*": 80, "a*": 0, "b*": 1, "C*": 1}, "sunlight_absorbed_by_an_opaque_piece_percent": 42, "daylight_through_a_10_nm_film_percent": 17, "width_of_hyperbolic_range_eV": 0.0, "absorption_of_a_small_sphere_in_water_um2_per_um3": {"400 to 700 nm": 12, "700 to 1350 nm": 3.9}, "mean_interband_ε2_from_800_to_2500_nm": 32}, "structure": {"cell": {"a": 5.616, "c": 3.549}, "sites": [["Mn", "2e", 0, 0.5, 0.5], ["Mn", "4j", 0.2499, 0.2499, 0], ["Ru", "1b", 0, 0, 0.5], ["Rh", "1d", 0.5, 0.5, 0.5]], "relaxed_in": "r²SCAN", "starting_structure": "a calculated one from the Alexandria database"}, "ground_state": {"method": "r²SCAN", "program": "dft", "energy_above_hull_meV_per_atom": 6, "magnetic_order": "ferrimagnetic"}, "notes_on_the_results": {"notes": ["The free electrons' plasma energy is 3.91 eV (3.2 across c and 5.1 along c). The plasmon is given for light polarised along c, where the crystal conducts best. That polarisation's ε₁ first rises through zero at 0.94 eV, but with an ε₂ of 23 that is too damped to count as a plasmon. The lowest zero that is sharp, or has little loss, is the plasmon at 11.60 eV.", "Up to 8 eV, the mean ε₂ of the transitions between bands has a local peak of 39 at 1.3 eV. For light polarised along c, the ε₂ of the transitions between bands is already over 1 at 0.3 eV, the lowest energy that is looked at, so no onset is given. A clear window, in which it stays under 1 just above the plasmon, is looked for only where the plasmon lies under 5 eV.", "The absorption of a small sphere of it in water has no strong, clear peak between 0.5 and 5 eV, but rises to 57 μm² per μm³ by 5 eV. The sphere's plasmon needs ε₁ near −3.5 and a small ε₂.", "From 3.35 eV to 3.89 eV, ε₁ is negative for one polarisation and positive for another, and that is the widest of several such stretches. But to count as hyperbolic it has to be larger in size than ε₂ in both, and no such range is 0.05 eV wide. Within that stretch it comes nearest at 3.72 eV, where ε is −4.1 + 13i across c and 1.3 + 14i along c."]}, "run_times": {"this_property": ["r²SCAN single point with independent-particle optics (8 atoms, 784 k-points, 392-point k-mesh for the optics, 144 bands, k·p interpolation between the k-points, spin-polarised): 2.5 min on 4 vCPUs (AMD EPYC)."]}}